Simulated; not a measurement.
{"formula": "CsCeF6", "space_group": "P4_2/m", "property": "magnetic ground state among collinear orders", "method": {"name": "r²SCAN", "program": "dft", "known_error": "On insulators without a U in our tests, it told rightly whether a magnet has a net moment or is an antiferromagnet in 124 of 135, missed measured ordered moments by 0.4 μB on average, and gave an order to 9 of 22 that really have none. Its competing phases and elements may have used any of our builds. Put on one zero, their energies agreed within 0.13 meV per atom in nine of ten, but about one magnetic run in fifty ended in another state."}, "notes": ["The moments are spins alone, and a site's is that within a sphere whose radius is about 0.4 of its atom's shortest bond.", "A label such as F1 counts that element's sites, in the structure's order.", "Where the moments lie on non-metals, the gap in r²SCAN can be far narrower than a hybrid functional's."], "caution": "Some of these results are doubtful; see the notes after them.", "values": {"magnetic_order": "ferromagnetic", "kind_of_order_is_decided_in_this_method": false, "net_moment_μB_per_formula_unit": 1.0, "magnetisation_T": 0.07, "site_moments_μB": {"F1": 0.48}, "list_of_orders": [{"order": "spins opposed in none of the F1–F1 pairs at 4.56 Å and all at 4.83 Å", "energy_meV_per_magnetic_atom": -0.2}, {"order": "spins opposed in half of the F1–F1 pairs at 4.56 Å and none at 4.83 Å", "energy_meV_per_magnetic_atom": -0.1}, {"order": "spins opposed in all of the F1–F1 pairs at 4.56 Å and all at 4.83 Å", "energy_meV_per_magnetic_atom": 0.0}, {"order": "spins opposed in none of the F1–F1 pairs at 4.56 Å and half at 4.83 Å", "energy_meV_per_magnetic_atom": 0.0}, {"order": "parallel spins", "energy_meV_per_magnetic_atom": 0}]}, "structure": {"cell": {"a": 6.019, "c": 9.255}, "sites": [["Cs", "2a", 0, 0, 0], ["Ce", "2f", 0.5, 0.5, 0.25], ["F", "4j", 0.3673, 0.4077, 0], ["F", "8k", 0.2221, 0.2939, 0.2823]], "relaxed_in": "r²SCAN", "starting_structure": "a calculated one from the Alexandria database"}, "ground_state": {"method": "r²SCAN", "program": "dft", "energy_above_hull_meV_per_atom": 101}, "notes_on_the_results": {"notes": ["By their coarse meshes of k-points, the list's energies can be several meV off.", "The lowest orders that were compared lie within 1 meV per magnetic atom of each other, so in this method the crystal would order only below about 10 K, if at all, unless other pairs of spins couple more strongly.", "The magnetic order is undecided, since the lowest states are too close to rank with confidence. One of them has opposed spins and no net moment, and the values are for another.", "This is the lowest state found from 13 collinear starts. The list's distances and energies, per magnetic atom, are from rougher runs with fewer k-points, on the structure relaxed from parallel spins. With the full k-points, and relaxed only where that promised a gain, the best other state lies within 0.1 meV per magnetic atom of it. In the rougher runs, an opposed order at −0.1 meV per magnetic atom has a gap in r²SCAN that is 0.06 eV wider than parallel spins'. The list leaves out further states, from 0.0 up. The atoms that count as magnetic here are 1/3 of the F."]}}